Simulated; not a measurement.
{"formula": "NaLaBe2H8", "space_group": "P-3", "property": "spin–orbit splittings at the band edges", "method": {"name": "r²SCAN with spin–orbit coupling", "program": "dft", "known_error": "In our tests on 11 semiconductors with no atom heavier than tellurium, r²SCAN's split-off energies were typically 5% under the measured ones (in Carrier and Wei, arXiv:cond-mat/0403409), while its gaps are usually too narrow, and its spin splittings have had only one test against measurement (Sakano et al., arXiv:1205.3005)."}, "notes": ["The bands, and so the gap, were made self-consistent with spin–orbit coupling, with no atom moved.", "The crystal has an inversion, which with time reversal keeps every level twofold, so no band's spins are split.", "The remaining notes are on the crystal's structure and ground state.", "The gap in r²SCAN is typically 20 to 30% too narrow, by our tests."], "structure": {"cell": {"a": 4.569, "c": 7.316}, "sites": [["Na", "1a", 0, 0, 0], ["La", "1b", 0, 0, 0.5], ["Be", "2d", "1/3", "2/3", 0.2793], ["H", "2d", "1/3", "2/3", 0.4818], ["H", "6g", 0.0704, 0.3404, 0.2341]], "relaxed_in": "r²SCAN", "starting_structure": "a calculated one from the Alexandria database"}, "values": {"r²SCAN_gap_without_the_coupling_eV": 3.9, "r²SCAN_gap_with_the_coupling_eV": 3.86, "valence_top_at": "Γ", "conduction_bottom_at": "A", "valence_spin_splitting_meV": 0, "valence_spin_splitting_coefficient_α_eV_Å": 0, "conduction_spin_splitting_meV": 0, "conduction_spin_splitting_coefficient_α_eV_Å": 0}, "ground_state": {"method": "r²SCAN", "program": "dft", "energy_above_hull_meV_per_atom": 1, "magnetic_order": "none"}, "notes_on_the_results": {"notes": ["Without the coupling, neither edge is a threefold level that lies clear of the other bands, so no split-off energy is given."]}, "run_times": {"this_property": ["r²SCAN+SOC single point with band energies (12 atoms, 81 k-points, with a search for the band edges over many further k-points): 7 s on 16 vCPUs (AMD EPYC)."]}}